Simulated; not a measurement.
{"series": "W on C's site in 3C-SiC, at each charge, as a scatterer of heat", "what_changes": "the charge", "about": "These values are gathered from the members' own records, and the series may have further members that aren't given here. A pair of members is compared in the methods that have both. The methods disagree on it if two put it in opposite orders, each by more than any stated margin, and it's otherwise too close to tell if one is within that margin. Signs are counted likewise. A percentage is null where the mean size is within the margin. Agreement between methods doesn't show that they're right.", "quantities": [{"quantity": "the thermal resistivity that 1e20 defects per cm³ add at 300 K, in m K/kW", "methods_and_checks": ["Each value is from VASP's force constants in that method, our T-matrix for one defect, and phono3py's Boltzmann equation, with our own sum over the three lowest branches. HSE06 and PBEsol take part of their force constants from r²SCAN, so the three aren't independent. Scattering by free carriers is left out, and for dopants that give them the measured added resistivity is typically four times r²SCAN's. For other impurities r²SCAN's is typically off by a factor of 1.6, either way. Both missed our pass mark of 1.5. Defects nearly always lower the conductivity, so the tally of signs says little here."], "members": [{"member": "a charge of +4", "note": "In r²SCAN the guest has moved 1.5 Å off the site of the C that it replaces, so it isn't a plain substitution, and is more like an interstitial beside a vacancy.", "r²SCAN": 9.52, "HSE06": 9.71, "PBEsol": 10.4}, {"member": "a charge of +2", "note": "In r²SCAN the guest has moved 0.9 Å off the site of the C that it replaces, so it isn't a plain substitution.", "r²SCAN": 6.84, "HSE06": 6.78, "PBEsol": 7.29}], "agreement": {"all methods": {"on_each_member's_sign": {"agree": 2, "disagree": 0}, "on_each_pair's_order": {"agree": 1, "disagree": 0}}, "HSE06 against r²SCAN": {"on_each_member's_sign": {"agree": 2, "disagree": 0}, "on_each_pair's_order": {"agree": 1, "disagree": 0}, "mean_difference": 0.065, "mean_absolute_difference_as_percent_of_the_mean_size": 1.5, "mean_absolute_difference_in_changes_between_members_as_percent_of_their_mean_size": 9.3}, "PBEsol against r²SCAN": {"on_each_member's_sign": {"agree": 2, "disagree": 0}, "on_each_pair's_order": {"agree": 1, "disagree": 0}, "mean_difference": 0.665, "mean_absolute_difference_as_percent_of_the_mean_size": 8.1, "mean_absolute_difference_in_changes_between_members_as_percent_of_their_mean_size": 16.0}}}, {"quantity": "the fall in the conductivity, as a mean over directions, at 300 K with 1e20 defects per cm³, in per cent", "methods_and_checks": ["Each value is from VASP's force constants in that method, our T-matrix for one defect, and phono3py's Boltzmann equation, with our own sum over the three lowest branches. HSE06 and PBEsol take part of their force constants from r²SCAN, so the three aren't independent. Scattering by free carriers is left out, and for dopants that give them the measured added resistivity is typically four times r²SCAN's. For other impurities r²SCAN's is typically off by a factor of 1.6, either way. Both missed our pass mark of 1.5. Defects nearly always lower the conductivity, so the tally of signs says little here."], "members": [{"member": "a charge of +4", "note": "In r²SCAN the guest has moved 1.5 Å off the site of the C that it replaces, so it isn't a plain substitution, and is more like an interstitial beside a vacancy.", "r²SCAN": 82.0, "HSE06": 83.4, "PBEsol": 82.8}, {"member": "a charge of +2", "note": "In r²SCAN the guest has moved 0.9 Å off the site of the C that it replaces, so it isn't a plain substitution.", "r²SCAN": 76.5, "HSE06": 77.8, "PBEsol": 77.1}], "agreement": {"margin": 1.0, "all methods": {"on_each_member's_sign": {"agree": 2, "disagree": 0}, "on_each_pair's_order": {"agree": 1, "disagree": 0}}, "HSE06 against r²SCAN": {"on_each_member's_sign": {"agree": 2, "disagree": 0}, "on_each_pair's_order": {"agree": 1, "disagree": 0}, "mean_difference": 1.35, "mean_absolute_difference_as_percent_of_the_mean_size": 1.7, "mean_absolute_difference_in_changes_between_members_as_percent_of_their_mean_size": 1.8}, "PBEsol against r²SCAN": {"on_each_member's_sign": {"agree": 2, "disagree": 0}, "on_each_pair's_order": {"agree": 1, "disagree": 0}, "mean_difference": 0.7, "mean_absolute_difference_as_percent_of_the_mean_size": 0.9, "mean_absolute_difference_in_changes_between_members_as_percent_of_their_mean_size": 3.6}}}, {"quantity": "the guest's mean stiffness against being moved alone, as a change in per cent from that of the atom that it replaces", "methods_and_checks": ["Each value is from VASP's force constants in that method, our T-matrix for one defect, and phono3py's Boltzmann equation, with our own sum over the three lowest branches. HSE06 and PBEsol take part of their force constants from r²SCAN, so the three aren't independent. Scattering by free carriers is left out, and for dopants that give them the measured added resistivity is typically four times r²SCAN's. For other impurities r²SCAN's is typically off by a factor of 1.6, either way. Both missed our pass mark of 1.5."], "members": [{"member": "a charge of +4", "note": "In r²SCAN the guest has moved 1.5 Å off the site of the C that it replaces, so it isn't a plain substitution, and is more like an interstitial beside a vacancy.", "r²SCAN": 41.0, "HSE06": 44.0, "PBEsol": 43.0}, {"member": "a charge of +2", "note": "In r²SCAN the guest has moved 0.9 Å off the site of the C that it replaces, so it isn't a plain substitution.", "r²SCAN": 21.0, "HSE06": 19.0, "PBEsol": 19.0}], "agreement": {"margin": 2.0, "all methods": {"on_each_member's_sign": {"agree": 2, "disagree": 0}, "on_each_pair's_order": {"agree": 1, "disagree": 0}}, "HSE06 against r²SCAN": {"on_each_member's_sign": {"agree": 2, "disagree": 0}, "on_each_pair's_order": {"agree": 1, "disagree": 0}, "mean_difference": 0.5, "mean_absolute_difference_as_percent_of_the_mean_size": 8.1, "mean_absolute_difference_in_changes_between_members_as_percent_of_their_mean_size": 25.0}, "PBEsol against r²SCAN": {"on_each_member's_sign": {"agree": 2, "disagree": 0}, "on_each_pair's_order": {"agree": 1, "disagree": 0}, "mean_difference": 0.0, "mean_absolute_difference_as_percent_of_the_mean_size": 6.5, "mean_absolute_difference_in_changes_between_members_as_percent_of_their_mean_size": 20.0}}}]}